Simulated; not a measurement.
{"formula": "Zn2FeSbO6", "space_group": "R3", "property": "infrared spectrum", "method": {"name": "r²SCAN+U (U = 2.5 eV on Fe), from the harmonic vibrations at Γ and the Born charges, with those charges from Berry phases, and with the electronic permittivity in HSE06", "program": "dft", "known_error": "In our tests of r²SCAN on 200 measured infrared and Raman lines of 41 crystals, half of the frequencies were within 1.6% and nine in ten within 7%, soft ones worst, but no intensity was compared with a measurement; none of those tests was on a magnet."}, "notes": ["In our tests HSE06's electronic permittivity was 5% below the measured one in MnO, and 7 to 25% below PBEsol+U's in four oxides.", "By symmetry, the optical modes are 9A + 9E, seen in both Raman and infrared spectra.", "Only a few kinds of bond are examined in naming a mode's motion, so it may also stretch others.", "The magnetic order has less symmetry than the atoms, and the modes are averaged over its domains, so any splitting that it causes is left out.", "The lines are at their harmonic, transverse frequencies. Stability away from Γ wasn't calculated. Intensities are areas, averaged over directions and for a mole of the formula as it's written. A relative one has the largest as 100. Brackets give the direction of the field that is absorbed. Only the main shares of the kinetic energy are given.", "The values leave out spin–orbit coupling.", "The remaining notes are on the crystal's structure and ground state.", "In our tests on oxides, the gap in r²SCAN with a U missed measured ones by 0.5 eV on average, and was about as often too wide as too narrow.", "r²SCAN+U can choose the wrong magnetic order, or give one to a crystal that really has none."], "structure": {"cell": {"a": 5.177, "c": 13.759}, "sites": [["Zn", "3a", 0, 0, 0], ["Zn", "3a", 0, 0, 0.4954], ["Fe", "3a", 0, 0, 0.2184], ["Sb", "3a", 0, 0, 0.7135], ["O", "9b", 0.0396, 0.3468, 0.7857], ["O", "9b", 0.0425, 0.6872, 0.2874]], "relaxed_in": "r²SCAN+U (U = 2.5 eV on Fe)", "starting_structure": "a calculated one from the Alexandria database"}, "values": {"infrared_active_lines": 18, "strongest_line_cm-1": 407, "its_intensity_km_per_mol": 2818, "total_intensity_km_per_mol": 8143, "highest_polar_longitudinal_frequency_cm-1": 724, "lines": [{"frequency_cm-1": 110, "symmetry": "A (∥ c)", "relative_intensity": 1, "raman_active": true, "kinetic_energy": "Zn 85%"}, {"frequency_cm-1": 138, "symmetry": "A (∥ c)", "relative_intensity": 11, "raman_active": true, "kinetic_energy": "Zn 68%, O 18%"}, {"frequency_cm-1": 162, "symmetry": "E (⊥ c)", "relative_intensity": 6, "raman_active": true, "kinetic_energy": "Zn 65%, O 33%"}, {"frequency_cm-1": 202, "symmetry": "E (⊥ c)", "relative_intensity": 1, "raman_active": true, "kinetic_energy": "Zn 55%, Fe 17%, O 16%"}, {"frequency_cm-1": 234, "symmetry": "E (⊥ c)", "relative_intensity": 25, "raman_active": true, "kinetic_energy": "O 55%, Fe 26%"}, {"frequency_cm-1": 240, "symmetry": "A (∥ c)", "relative_intensity": 41, "raman_active": true, "kinetic_energy": "Fe 49%, O 44%"}, {"frequency_cm-1": 265, "symmetry": "E (⊥ c)", "relative_intensity": 3, "raman_active": true, "kinetic_energy": "O 70%, Fe 15%"}, {"frequency_cm-1": 305, "symmetry": "E (⊥ c)", "relative_intensity": 5, "raman_active": true, "kinetic_energy": "O 33%, Fe 24%, Sb 22%"}, {"frequency_cm-1": 320, "symmetry": "A (∥ c)", "relative_intensity": 6, "raman_active": true, "kinetic_energy": "Sb 43%, Fe 25%, O 22%"}, {"frequency_cm-1": 406, "symmetry": "A (∥ c)", "relative_intensity": 0, "raman_active": true, "kinetic_energy": "O 97%"}, {"frequency_cm-1": 407, "symmetry": "E (⊥ c)", "relative_intensity": 100, "raman_active": true, "kinetic_energy": "O 83%"}, {"frequency_cm-1": 458, "symmetry": "A (∥ c)", "relative_intensity": 2, "raman_active": true, "kinetic_energy": "O 100%"}, {"frequency_cm-1": 485, "symmetry": "E (⊥ c)", "relative_intensity": 25, "raman_active": true, "kinetic_energy": "O 94%"}, {"frequency_cm-1": 516, "symmetry": "A (∥ c)", "relative_intensity": 8, "raman_active": true, "kinetic_energy": "O 99%"}, {"frequency_cm-1": 540, "symmetry": "E (⊥ c)", "relative_intensity": 6, "raman_active": true, "kinetic_energy": "O 99%", "motion": "stretches Sb–O"}, {"frequency_cm-1": 596, "symmetry": "A (∥ c)", "relative_intensity": 27, "raman_active": true, "kinetic_energy": "O 94%", "motion": "stretches Sb–O"}, {"frequency_cm-1": 643, "symmetry": "E (⊥ c)", "relative_intensity": 22, "raman_active": true, "kinetic_energy": "O 96%", "motion": "stretches Sb–O"}, {"frequency_cm-1": 705, "symmetry": "A (∥ c)", "relative_intensity": 0, "raman_active": true, "kinetic_energy": "O 100%", "motion": "stretches Sb–O and Fe–O"}]}, "ground_state": {"method": "r²SCAN+U", "program": "dft", "energy_above_hull_meV_per_atom": 21, "magnetic_order": "antiferromagnetic"}, "notes_on_the_results": {"notes": ["The Born charges, as means over directions and each element's atoms, are 2.33 for Zn, 3.98 for Fe, 5.09 for Sb and −2.29 for O. A line's dipole needn't follow from the mean Born charges, since their principal values run from −3.23 to −1.63 for O."]}, "run_times": {"this_property": ["r²SCAN+U finite-difference Γ-point phonons with their ground state (20 atoms, 72 k-points, spin-polarised): 30 min on 16 vCPUs (Intel Xeon).", "r²SCAN+U single point with Berry-phase polarisation, 61 runs (20 atoms, 144 k-points, spin-polarised): 22 to 70 s each on 16 vCPUs, summing to 38 min.", "HSE06 single point (20 atoms, 24 k-points, spin-polarised): 70 s on 16 vCPUs (Intel Xeon).", "HSE06 DFPT permittivity and Born charges with their ground state (20 atoms, 24 k-points, further k-points of its own for the field's response, spin-polarised): 5.8 min on 32 vCPUs (AMD EPYC).", "Together these used 21 vCPU-hours."]}}